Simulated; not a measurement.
{"step": "cyclo[CCH2CH2CHCH(O)CH2CH2CH]* + O* → cyclo[CCCH2CH2CH(O)CHCH2CH2]* + OH*", "face": "Ir(211)", "about": "Part of a network of reactions for the thermal atomic layer deposition of Ir on itself. The slab was cut from the crystal at rev-vdW-DF2's lattice (a = 3.859 Å), and is 8.5 Å thick, with its lowest 50% of atoms held. It has (111) terraces three atoms wide, between (100) steps. In rev-vdW-DF2's tests of this slab with Cl, CO and an adatom, a finer k-mesh than the energies' moved an energy of adsorption by up to 0.008 eV (0.4%), a wider cell (where the site was the same) by 0.009 eV (0.5%), and more held layers by 0.02 eV (1.2%), where the percentages are of those energies' mean size.", "method": "Plane-wave PAW DFT in our DFT code. rev-vdW-DF2 made the structures and vibrations, from starts that learned potentials proposed, and r²SCAN+rVV10, optB88-vdW and RPBE are single points on those structures. optB88-vdW is close kin to rev-vdW-DF2, so their agreement shows little, and RPBE has no dispersion, so it binds large fragments too weakly. A star marks what is adsorbed. Each fragment is alone in its cell on a clean face, where a film that grows is crowded and rough. Energies are electronic, with no zero-point energy unless they say so. The slab is Ir120, with its lowest 60 atoms held, in a cell of 1.82 nm² by 25 Å, with a dipole correction. Its k-mesh is 2×2 shifted for structures and 2×2 shifted for energies, which are extrapolated from a Gaussian smearing of 0.2 eV. Each energy had a search for lower electronic states. rev-vdW-DF2's also tested for a magnet, and the other methods have spin only where it found one. Wavenumbers are with the slab held still, so by the reduced mass the stretch of a bond to one of its atoms is too low, by up to about half where that atom is much the lighter. Reactants and products are each at their lowest found, and apart, from runs that aren't among those timed here. Atoms count as bonded within 1.22 times the sum of their covalent radii plus 0.1 Å, and hollows of different stacking aren't told apart.", "search": "The learned potential PET-MAD began 18 scans and 40 guesses with the bonds half made, and refined the lowest, which it also tried at 24 other places. Another learned potential climbed from 32 copies of the lowest tops. DFT tried 2 of the lowest paths, and a lower one may exist. Moves between sites and conformers are taken to be faster than the step. One calculator jumped between all these structures, which is the likely cause of any warning on its trajectory's energy.", "known_errors": ["Against 15 barriers of small molecules on Ru, Rh, Ir and NiAl, derived from measurements (three are those of functionals that match molecular beams, one of them RPBE), the mean absolute error was 0.41 eV (46% of the mean size) in rev-vdW-DF2, 0.50 (55%) in r²SCAN+rVV10, 0.35 (39%) in optB88-vdW and 0.16 (18%) in RPBE. On average rev-vdW-DF2 put the 7 from the gas 0.56 eV (77%) too low, the 5 splittings on the surface 0.29 eV (31%) too low and the 3 recombinations 0.28 eV (22%) too high. In rev-vdW-DF2, 29 differences between them of over 0.2 eV (0.87 on average) were 58% off, and 86% had the right sign. So rev-vdW-DF2 missed our pass mark (0.2 eV and 25%, with differences under 50% off and 85% right in sign). RPBE met it. Trends between faces are barely tested. No measured case had a halogen, a precursor or a large ligand, or was on Mo or a silicide.", "A random 162 steps were searched again on PET-MAD alone, about three times as hard and from another seed. In rev-vdW-DF2 its top was over 0.1 eV lower (about 14% of a typical barrier) in 24, and that much higher in 11. Only 10 of the lower ones were converged saddles that lead to the products, and those were at most 0.5 eV lower.", "As a test of the program alone, VASP made r²SCAN+rVV10 single points on the same structures for 1099 steps of smaller fragments without spin. Its barriers differed from our DFT code's by a mean 0.004 eV (0.6% of their mean size), and by at most 0.03."], "outcome": "The top is a saddle that was converged on DFT's forces, with a negative curvature along its mode. DFT relaxations from its two sides gave the structures before and after it. Those could stop at 0.05 eV/Å, so either may be a shelf and no true minimum.", "top_above_the_reactants_eV": {"rev-vdW-DF2": 1.66, "r²SCAN+rVV10": 1.8, "optB88-vdW": 1.65, "RPBE": 1.9, "range": "0.25 eV, 14% of their mean size (0.15 eV without RPBE)"}, "reaction_energy_eV": {"rev-vdW-DF2": -0.3, "r²SCAN+rVV10": -0.45, "optB88-vdW": -0.23, "RPBE": -0.14, "range": "0.31 eV, 111% of their mean size (0.22 eV without RPBE)", "signs": "agree"}, "rates": {"about": "By transition-state theory, at kT/h over the highest in free energy of the top and the two sides, with no tunnelling, diffusion or count of equivalent paths. Where two fragments meet, a constant is per site, and is to be multiplied by both coverages. The adsorbate's atoms vibrate harmonically on a rigid slab, with imaginary modes and those under 50 cm⁻¹ raised to that, which understates the entropy of what is loosely bound.", "°C": [200, 300, 400], "forward": {"rev-vdW-DF2_zero_point_change_to_the_top_eV": -0.18, "rev-vdW-DF2_prefactor_over_the_top_at_300_°C_per_s": "5.1e+12", "log10_rate_constant_per_s": {"rev-vdW-DF2": [-3.1, -0.3, 1.7], "r²SCAN+rVV10": [-4.6, -1.5, 0.6], "optB88-vdW": [-3.0, -0.2, 1.8], "RPBE": [-5.6, -2.4, -0.1], "range": [2.6, 2.2, 1.9], "range_without_RPBE": [1.6, 1.3, 1.2]}}, "backward": {"rev-vdW-DF2_zero_point_change_to_the_top_eV": -0.18, "rev-vdW-DF2_prefactor_over_the_top_at_300_°C_per_s": "6.0e+12", "log10_rate_constant_per_s": {"rev-vdW-DF2": [-6.3, -2.9, -0.5], "r²SCAN+rVV10": [-9.3, -5.4, -2.7], "optB88-vdW": [-5.4, -2.2, 0.1], "RPBE": [-7.0, -3.5, -1.1], "range": [3.9, 3.2, 2.8], "range_without_RPBE": [3.9, 3.2, 2.8]}}}, "in_rev-vdW-DF2": {"apart": {"cyclo[CCH2CH2CHCH(O)CH2CH2CH]*": "O to 1 Ir; C to 1 Ir (×2); C to 2 Ir", "O*": "O to 2 Ir", "OH*": "O to 2 Ir", "cyclo[CCCH2CH2CH(O)CHCH2CH2]*": "O to 1 Ir; C to 1 Ir; C to 2 Ir (×2)"}, "along_the_path": {"before": {"eV_against_the_top_on_the_structures_mesh": -1.09, "parting_C13–H14_Å": 1.1, "forming_H14–O21_Å": 2.78, "bonded": "O to 1 Ir; C to 1 Ir (×2); C to 2 Ir; O to 2 Ir"}, "top": {"eV_against_the_top_on_the_structures_mesh": 0.0, "parting_C13–H14_Å": 1.42, "forming_H14–O21_Å": 1.27, "bonded": "O to 1 Ir; C to 1 Ir (×3); O to 2 Ir"}, "after": {"eV_against_the_top_on_the_structures_mesh": -1.38, "parting_C13–H14_Å": 3.42, "forming_H14–O21_Å": 0.98, "bonded": "O to 1 Ir; C to 1 Ir; C to 2 Ir (×2); O to 2 Ir"}}, "at_the_top": {"bonds_to_the_slab_Å": {"O1–Ir(s)": [1.92], "C4–Ir(s)": [2.09], "C12–Ir(s)": [2.03], "C13–Ir(s)": [2.12], "O21–Ir(s)": [2.0, 2.06]}, "own_bonds_Å": {"O1–C2": 1.43, "C2–C4": 1.55, "C4–C6": 1.53, "C6–C9": 1.56, "C9–C12": 1.5, "C12–C13": 1.4, "C13–C15": 1.53, "C2–C18": 1.54, "C15–C18": 1.54}, "bader_charge_e": -1.15, "bader_charges_e": {"O1": -0.91, "C2": 0.49, "C4": -0.13, "C6": 0.03, "C9": 0.04, "C12": -0.14, "C13": -0.27, "C15": 0.04, "C18": 0.05, "O21": -0.87}, "work_function_eV": {"clean": 5.53, "with_it": 4.92}, "d_band_centre_of_the_bonded_atoms_when_clean_eV": -2.04, "largest_move_of_a_slab_atom_Å": 0.16, "wavenumbers_cm-1": "1547i 85 110 124 196 205 231 252 281 293 315 332 373 414 459 462 514 534 560 625 634 703 732 783 820 826 848 904 949 964 992 1022 1025 1053 1083 1094 1148 1165 1181 1208 1223 1239 1262 1269 1282 1292 1311 1339 1359 1382 1413 1420 1445 2718 2834 2878 2894 2907 2938 2942 2946 2978 2988", "structure_Å": "O1 0.00 0.00 2.00; C2 -0.61 1.02 2.79; H3 0.05 1.10 3.68; C4 -0.59 2.43 2.14; H5 0.43 2.83 2.30; C6 -1.58 3.44 2.74; H7 -1.42 3.55 3.83; H8 -1.31 4.44 2.32; C9 -3.10 3.20 2.48; H10 -3.56 2.66 3.33; H11 -3.59 4.18 2.41; C12 -3.33 2.41 1.23; C13 -3.44 1.01 1.22; H14 -4.78 0.56 1.07; C15 -3.08 0.11 2.40; H16 -3.99 -0.04 3.02; H17 -2.87 -0.89 1.98; C18 -1.94 0.51 3.36; H19 -1.70 -0.39 3.95; H20 -2.29 1.25 4.09; O21 -5.96 0.08 1.16; Ir(s) -0.10 -0.22 0.10; Ir(s) -0.63 2.48 0.05; Ir(s) -3.12 3.32 -0.57; Ir(s) -2.56 0.67 -0.67; Ir(s) -6.58 -1.56 0.07; Ir(s) -7.21 1.19 0.06"}}, "notes": ["Whatever has over nine atoms other than H is in a wider cell than the rest. Each energy is taken against its own cell's clean slab."], "run_times": ["a search for a fragment's poses with the learned potential PET-MAD (140 atoms): 1,015 s on 16 vCPUs (AMD EPYC).", "a search for a step's saddles with the learned potential PET-MAD (141 atoms): 2,381 s on 16 vCPUs (AMD EPYC).", "rev-vdW-DF2 search for a saddle and its ends in our DFT code, with the learned potential PET-MAD choosing the steps (141 atoms): 6,459 s on 16 vCPUs (Intel Xeon).", "rev-vdW-DF2 relaxation of a slab in our DFT code (120 atoms): 117 s on 16 vCPUs (AMD EPYC).", "rev-vdW-DF2 single point on a slab in our DFT code, with a search for lower electronic states, 3 runs (120 to 141 atoms): 74 to 692 s each on 16 vCPUs (AMD EPYC).", "r²SCAN+rVV10 single point on a slab in our DFT code, with a search for lower electronic states, 2 runs (120 to 141 atoms): 294 to 427 s each on 16 vCPUs (AMD EPYC, Intel Xeon).", "optB88-vdW single point on a slab in our DFT code, with a search for lower electronic states, 2 runs (120 to 141 atoms): 106 to 154 s each on 16 vCPUs (AMD EPYC, Intel Xeon).", "RPBE single point on a slab in our DFT code, with a search for lower electronic states, 2 runs (120 to 141 atoms): 78 to 81 s each on 16 vCPUs (AMD EPYC, Intel Xeon).", "searches for saddles and their ends with a learned potential, and not DFT (141 atoms): 19 s on one shared H100.", "rev-vdW-DF2 force constants of an adsorbate by finite differences in our DFT code, 4 runs (141 atoms): 1,151 to 6,068 s each on 16 vCPUs (AMD EPYC, Intel Xeon)."]}